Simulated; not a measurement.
{"step": "CH3NH2* → CH3* + NH2*", "face": "Ru(0001)", "about": "Part of a network of reactions for the thermal atomic layer deposition of Ru on itself. The slab was cut from the crystal at rev-vdW-DF2's lattice (a = 2.711, c = 4.276 Å), and is 6.4 Å thick, with its lowest 50% of atoms held. In rev-vdW-DF2's tests of this slab with Cl, CO and an adatom, a finer k-mesh than the energies' moved an energy of adsorption by up to 0.01 eV (0.5%), a wider cell (where the site was the same) by 0.01 eV (0.6%), and more held layers by 0.07 eV (3.3%), where the percentages are of those energies' mean size.", "method": "Plane-wave PAW DFT in our DFT code. rev-vdW-DF2 made the structures and vibrations, from starts that learned potentials proposed, and r²SCAN+rVV10, optB88-vdW and RPBE are single points on those structures. optB88-vdW is close kin to rev-vdW-DF2, so their agreement shows little, and RPBE has no dispersion, so it binds large fragments too weakly. A star marks what is adsorbed. Each fragment is alone in its cell on a clean face, where a film that grows is crowded and rough. Energies are electronic, with no zero-point energy unless they say so. The slab is Ru64, with its lowest 32 atoms held, in a cell of 1.02 nm² by 22.5 Å, with a dipole correction. Its k-mesh is 2×2 shifted for structures and 3×3 shifted for energies, which are extrapolated from a Gaussian smearing of 0.2 eV. Each energy had a search for lower electronic states. rev-vdW-DF2's also tested for a magnet, and the other methods have spin only where it found one. Wavenumbers are with the slab held still, so by the reduced mass the stretch of a bond to one of its atoms is too low, by up to about half where that atom is much the lighter. Reactants and products are each at their lowest found, and apart, from runs that aren't among those timed here. Free molecules and solids were relaxed in rev-vdW-DF2 too, in cells and meshes of their own, and each method has one cutoff for them and the slab. Atoms count as bonded within 1.22 times the sum of their covalent radii plus 0.1 Å, and hollows of different stacking aren't told apart.", "search": "The learned potential PET-MAD began 18 scans and 40 guesses with the bonds half made, and refined the lowest, which it also tried at 24 other places. DFT tried 1 of the lowest paths, and a lower one may exist. Moves between sites and conformers are taken to be faster than the step. One calculator jumped between all these structures, which is the likely cause of any warning on its trajectory's energy.", "known_errors": ["Against 15 barriers of small molecules on Ru, Rh, Ir and NiAl, derived from measurements (three are those of functionals that match molecular beams, one of them RPBE), the mean absolute error was 0.41 eV (46% of the mean size) in rev-vdW-DF2, 0.50 (55%) in r²SCAN+rVV10, 0.35 (39%) in optB88-vdW and 0.16 (18%) in RPBE. On average rev-vdW-DF2 put the 7 from the gas 0.56 eV (77%) too low, the 5 splittings on the surface 0.29 eV (31%) too low and the 3 recombinations 0.28 eV (22%) too high. In rev-vdW-DF2, 29 differences between them of over 0.2 eV (0.87 on average) were 58% off, and 86% had the right sign. So rev-vdW-DF2 missed our pass mark (0.2 eV and 25%, with differences under 50% off and 85% right in sign). RPBE met it. Trends between faces are barely tested. No measured case had a halogen, a precursor or a large ligand, or was on Mo or a silicide.", "A random 162 steps were searched again on PET-MAD alone, about three times as hard and from another seed. In rev-vdW-DF2 its top was over 0.1 eV lower (about 14% of a typical barrier) in 24, and that much higher in 11. Only 10 of the lower ones were converged saddles that lead to the products, and those were at most 0.5 eV lower.", "As a test of the program alone, VASP made r²SCAN+rVV10 single points on the same structures for 1099 steps of smaller fragments without spin. Its barriers differed from our DFT code's by a mean 0.004 eV (0.6% of their mean size), and by at most 0.03."], "outcome": "The top is a saddle that was converged on DFT's forces, with a negative curvature along its mode. DFT relaxations from its two sides gave the structures before and after it. Those could stop at 0.05 eV/Å, so either may be a shelf and no true minimum.", "top_above_the_reactants_eV": {"rev-vdW-DF2": 1.99, "r²SCAN+rVV10": 2.07, "optB88-vdW": 2.02, "RPBE": 2.17, "range": "0.18 eV, 9% of their mean size (0.08 eV without RPBE)"}, "top_above_the_free_molecule_eV": {"rev-vdW-DF2": 0.61, "r²SCAN+rVV10": 0.55, "optB88-vdW": 0.64, "RPBE": 1.54, "range": "0.99 eV, 119% of their mean size (0.09 eV without RPBE)", "signs": "agree"}, "reaction_energy_eV": {"rev-vdW-DF2": -0.43, "r²SCAN+rVV10": -0.56, "optB88-vdW": -0.31, "RPBE": -0.12, "range": "0.44 eV, 124% of their mean size (0.25 eV without RPBE)", "signs": "agree"}, "rates": {"about": "By transition-state theory, at kT/h over the highest in free energy of the top and the two sides, with no tunnelling, diffusion or count of equivalent paths. Where two fragments meet, a constant is per site, and is to be multiplied by both coverages. The adsorbate's atoms vibrate harmonically on a rigid slab, with imaginary modes and those under 50 cm⁻¹ raised to that, which understates the entropy of what is loosely bound.", "°C": [200, 300, 400], "forward": {"rev-vdW-DF2_zero_point_change_to_the_top_eV": -0.15, "rev-vdW-DF2_prefactor_over_the_top_at_300_°C_per_s": "1.4e+13", "log10_rate_constant_per_s": {"rev-vdW-DF2": [-6.5, -3.0, -0.5], "r²SCAN+rVV10": [-7.4, -3.7, -1.1], "optB88-vdW": [-6.8, -3.2, -0.7], "RPBE": [-8.4, -4.6, -1.8], "range": [1.9, 1.6, 1.3], "range_without_RPBE": [0.9, 0.7, 0.6]}}, "backward": {"rev-vdW-DF2_zero_point_change_to_the_top_eV": 0.05, "rev-vdW-DF2_prefactor_over_the_top_at_300_°C_per_s": "9.9e+13", "log10_rate_constant_per_s": {"rev-vdW-DF2": [-12.3, -7.7, -4.4], "r²SCAN+rVV10": [-14.5, -9.5, -6.0], "optB88-vdW": [-11.3, -6.8, -3.7], "RPBE": [-10.9, -6.5, -3.5], "range": [3.6, 3.0, 2.5], "range_without_RPBE": [3.2, 2.7, 2.3]}}, "from_the_gas": {"about": "Of an ideal gas that is trapped at every collision, and then either leaves or takes this step, on 15 sites a nm².", "collisions_per_site_and_s_at_10_Pa": [14000.0, 13000.0, 12000.0], "log10_chance_per_collision": {"rev-vdW-DF2": [-9.3, -8.2, -7.3], "r²SCAN+rVV10": [-8.7, -7.6, -6.8], "optB88-vdW": [-9.6, -8.4, -7.5], "RPBE": [-19.2, -16.3, -14.2], "range": [10.5, 8.7, 7.4], "range_without_RPBE": [0.9, 0.8, 0.7]}}}, "in_rev-vdW-DF2": {"apart": {"CH3NH2*": "N to 1 Ru", "CH3*": "C to 3 Ru", "NH2*": "N to 2 Ru"}, "along_the_path": {"before": {"eV_against_the_top_on_the_structures_mesh": -1.98, "parting_C1–N5_Å": 1.48, "bonded": "N to 1 Ru"}, "top": {"eV_against_the_top_on_the_structures_mesh": 0.0, "parting_C1–N5_Å": 1.94, "bonded": "C to 1 Ru; N to 2 Ru"}, "after": {"eV_against_the_top_on_the_structures_mesh": -2.09, "parting_C1–N5_Å": 3.04, "bonded": "C to 3 Ru; H to 1 Ru; N to 2 Ru"}}, "at_the_top": {"bonds_to_the_slab_Å": {"C1–Ru(s)": [2.47], "N5–Ru(s)": [2.2, 2.21]}, "own_bonds_Å": {"C1–H2": 1.09, "C1–H3": 1.09, "C1–H4": 1.11, "N5–H6": 1.03, "N5–H7": 1.02}, "bader_charge_e": -0.07, "bader_charges_e": {"C1": -0.05, "H2": 0.05, "H3": 0.05, "H4": 0.06, "N5": -0.94, "H6": 0.38, "H7": 0.38}, "work_function_eV": {"clean": 5.3, "with_it": 4.33}, "d_band_centre_of_the_bonded_atoms_when_clean_eV": -1.46, "largest_move_of_a_slab_atom_Å": 0.15, "wavenumbers_cm-1": "667i 48 109 136 140 196 373 590 693 838 927 937 1147 1338 1358 1480 2787 3032 3123 3305 3402", "structure_Å": "C1 0.00 0.00 2.59; H2 0.72 0.58 3.17; H3 -0.85 -0.38 3.16; H4 0.51 -0.82 2.04; N5 -0.91 1.53 1.84; H6 -1.79 1.37 2.35; H7 -0.35 2.22 2.35; Ru(s) -0.23 0.30 0.15; Ru(s) -1.56 2.61 0.02"}}, "notes": ["No barrier was sought between the gas and its adsorbed state."], "run_times": ["a search for a fragment's poses with the learned potential PET-MAD (71 atoms): 96 s on 16 vCPUs (AMD EPYC).", "a search for a step's saddles with the learned potential PET-MAD (71 atoms): 815 s on 16 vCPUs (AMD EPYC).", "rev-vdW-DF2 search for a saddle and its ends in our DFT code, with the learned potential PET-MAD choosing the steps (71 atoms): 473 s on 16 vCPUs (AMD EPYC).", "rev-vdW-DF2 relaxation of a slab in our DFT code (64 atoms): 29 s on 16 vCPUs (AMD EPYC).", "rev-vdW-DF2 single point on a slab in our DFT code, with a search for lower electronic states, 3 runs (64 to 71 atoms): 16 to 338 s each on 16 vCPUs (AMD EPYC).", "r²SCAN+rVV10 single point on a slab in our DFT code, with a search for lower electronic states, 2 runs (64 to 71 atoms): 113 to 130 s each on 16 vCPUs (AMD EPYC).", "optB88-vdW single point on a slab in our DFT code, with a search for lower electronic states, 2 runs (64 to 71 atoms): 32 to 45 s each on 16 vCPUs (AMD EPYC).", "RPBE single point on a slab in our DFT code, with a search for lower electronic states, 2 runs (64 to 71 atoms): 24 to 32 s each on 16 vCPUs (AMD EPYC).", "rev-vdW-DF2 force constants of an adsorbate by finite differences in our DFT code, 2 runs (71 atoms): 192 to 288 s each on 16 vCPUs (AMD EPYC)."]}